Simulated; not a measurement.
{"material": "amorphous Pr₀.₆Ti₀.₄O₁.₀₃N₀.₄₄ on GaN", "family": "amorphous insulators on GaN and silicon carbide", "design": {"channel": "GaN", "host": "Pr", "guest": "Ti", "share": 0.4, "nitrogen": 0.3}, "what": "one periodic stack of amorphous Pr₀.₆Ti₀.₄O₁.₀₃N₀.₄₄ and GaN(0001), with two interfaces", "formula": "Ga120Pr25Ti17H18N141O49", "method": "Quenched from the melt with the learned potential PET-MAD, and partly relaxed in r²SCAN (our DFT code) with the channel's inner planes held. The barriers use this stack's line-up, HSE06 edges for the channel, and dielectric-dependent PBE0 edges for the vibrating glass. The channel is two mirrored halves, whose backs are capped with hydrogen and face each other across a gap.", "check_against_measurements": {"summary": "Barriers for holes were compared with 18 photoemission values from three groups, mostly of simple oxides on GaN. A change of insulator within one group's values was 0.63 eV off, against 1.03 eV for predicting no change, but among the metal oxides alone it was hardly better than predicting no change. Barriers for electrons failed the same check (1.6 eV off, no better than no change), and oxynitrides, the interface's own dipole and the other properties are unchecked.", "properties": {"barrier for holes": {"bar": "missed, with an error in a change of 0.63 eV, where 0.5 was allowed and predicting no change gives 1.03", "least_change_taken_as_resolved": "0.65 eV"}}, "failed": {"barrier for electrons": "an error in a change of 1.63 eV, against a bar of 0.50 and 1.60 for predicting no change"}}, "known_limit": "Against 12 measured cases on GaN and SiC, ten of this method's conduction edges were within about 0.8 eV, as often high as low. MgO's was about 3 eV too low, and that of an oxide of Al and Ti 1.5 eV too high. So a change in the barrier for electrons between insulators was no better than predicting none. Where our DFT code holds a lanthanide's 4f shell in the core, it uses pslibrary's PAW files with an added f projector. That projector was set by agreement with VASP, so a repeat in VASP isn't wholly independent.", "caveats": ["The learned potential treated Pr as La. DFT has Pr with its 4f shell in the core, so the edges leave out any 4f levels.", "By our own rule, a cell is partly crystallised if its cations' strongest Bragg peak is over half a perfect crystal's. Glassy ones have 0.15 to 0.4 of it, and some lie between.", "The hybrid's gaps of these glasses can miss those of real films by about 2 eV either way. Silica's is 9.9 eV against a measured 8.9 (Afanas'ev and Stesmans, 2000), and MgO's barriers on GaN are 2.3 eV for holes and 0.1 for electrons, against a measured 1.2 and 2.8 (Supardan and colleagues, 2019)."], "quench_ps": 14.1, "partly_crystallised": false, "strongest_bragg_peak_of_the_cations": 0.242, "barriers_ev": {"electrons": 0.292, "holes": 0.438}, "r2scan_gap_at_one_k_point_ev": 0.8, "largest_force_left_ev_angstrom": 0.353, "structure_from_learned_potential": {"lattice_angstrom": [[9.567, 5.524, 0.0], [-9.567, 5.524, 0.0], [0.0, 0.0, 47.409]], "sites_fractional": [["Ga", 0.9962, 0.5, 0.5911], ["Ga", 0.1601, 0.8255, 0.5928], ["Ga", 0.0023, 0.002, 0.5909], ["Ga", 0.1717, 0.3408, 0.591], ["Ga", 0.3323, 0.67, 0.5911], ["Ga", 0.3316, 0.1639, 0.5972], ["Ga", 0.4997, 0.5006, 0.5839], ["Ga", 0.6674, 0.8376, 0.5922], ["Ga", 0.5002, 0.0036, 0.586], ["Ga", 0.6838, 0.35, 0.5946], ["Ga", 0.8306, 0.6744, 0.5892], ["Ga", 0.8359, 0.17, 0.592], ["N", 0.1643, 0.6651, 0.5778], ["N", 0.3292, 0.9985, 0.5801], ["N", 0.1725, 0.1715, 0.58], ["N", 0.3355, 0.5053, 0.5771], ["N", 0.5009, 0.8368, 0.5781], ["N", 0.5025, 0.3316, 0.5822], ["N", 0.6632, 0.6711, 0.5772], ["N", 0.8357, 0.0033, 0.5784], ["N", 0.6687, 0.1739, 0.5799], ["N", 0.8356, 0.5105, 0.5762], ["N", 0.0024, 0.8372, 0.5777], ["N", 0.0014, 0.3343, 0.5785], ["Ga", 0.1655, 0.6663, 0.5367], ["Ga", 0.3308, 0.9994, 0.537], ["Ga", 0.1677, 0.1672, 0.5376], ["Ga", 0.3317, 0.5006, 0.5355], ["Ga", 0.5003, 0.8325, 0.5362], ["Ga", 0.5004, 0.3303, 0.5372], ["Ga", 0.6682, 0.669, 0.5354], ["Ga", 0.8341, 0.0007, 0.5369], ["Ga", 0.6687, 0.1691, 0.5367], ["Ga", 0.8339, 0.5012, 0.5361], ["Ga", 0.0008, 0.8338, 0.5364], ["Ga", 0.0001, 0.3337, 0.5369], ["N", 0.0, 0.5, 0.5235], ["N", 0.1667, 0.8333, 0.5235], ["N", 0.0, 0.0, 0.5235], ["N", 0.1667, 0.3333, 0.5235], ["N", 0.3333, 0.6667, 0.5235], ["N", 0.3333, 0.1667, 0.5235], ["N", 0.5, 0.5, 0.5235], ["N", 0.6667, 0.8333, 0.5235], ["N", 0.5, 0.0, 0.5235], ["N", 0.6667, 0.3333, 0.5235], ["N", 0.8333, 0.6667, 0.5235], ["N", 0.8333, 0.1667, 0.5235], ["Ga", 0.0, 0.5, 0.4823], ["Ga", 0.1667, 0.8333, 0.4823], ["Ga", 0.0, 0.0, 0.4823], ["Ga", 0.1667, 0.3333, 0.4823], ["Ga", 0.3333, 0.6667, 0.4823], ["Ga", 0.3333, 0.1667, 0.4823], ["Ga", 0.5, 0.5, 0.4823], ["Ga", 0.6667, 0.8333, 0.4823], ["Ga", 0.5, 0.0, 0.4823], ["Ga", 0.6667, 0.3333, 0.4823], ["Ga", 0.8333, 0.6667, 0.4823], ["Ga", 0.8333, 0.1667, 0.4823], ["N", 0.1667, 0.6667, 0.4688], ["N", 0.3333, 1.0, 0.4688], ["N", 0.1667, 0.1667, 0.4688], ["N", 0.3333, 0.5, 0.4688], ["N", 0.5, 0.8333, 0.4688], ["N", 0.5, 0.3333, 0.4688], ["N", 0.6667, 0.6667, 0.4688], ["N", 0.8333, 1.0, 0.4688], ["N", 0.6667, 0.1667, 0.4688], ["N", 0.8333, 0.5, 0.4688], ["N", 0.0, 0.8333, 0.4688], ["N", 1.0, 0.3333, 0.4688], ["Ga", 0.1667, 0.6667, 0.4275], ["Ga", 0.3333, 1.0, 0.4275], ["Ga", 0.1667, 0.1667, 0.4275], ["Ga", 0.3333, 0.5, 0.4275], ["Ga", 0.5, 0.8333, 0.4275], ["Ga", 0.5, 0.3333, 0.4275], ["Ga", 0.6667, 0.6667, 0.4275], ["Ga", 0.8333, 1.0, 0.4275], ["Ga", 0.6667, 0.1667, 0.4275], ["Ga", 0.8333, 0.5, 0.4275], ["Ga", 0.0, 0.8333, 0.4275], ["Ga", 1.0, 0.3333, 0.4275], ["N", 0.0, 0.5, 0.414], ["N", 0.1667, 0.8333, 0.414], ["N", 0.0, 0.0, 0.414], ["N", 0.1667, 0.3333, 0.414], ["N", 0.3333, 0.6667, 0.414], ["N", 0.3333, 0.1667, 0.414], ["N", 0.5, 0.5, 0.414], ["N", 0.6667, 0.8333, 0.414], ["N", 0.5, 0.0, 0.414], ["N", 0.6667, 0.3333, 0.414], ["N", 0.8333, 0.6667, 0.414], ["N", 0.8333, 0.1667, 0.414], ["Ga", 0.0, 0.5, 0.3727], ["Ga", 0.1667, 0.8333, 0.3727], ["Ga", 0.0, 0.0, 0.3727], ["Ga", 0.1667, 0.3333, 0.3727], ["Ga", 0.3333, 0.6667, 0.3727], ["Ga", 0.3333, 0.1667, 0.3727], ["Ga", 0.5, 0.5, 0.3727], ["Ga", 0.6667, 0.8333, 0.3727], ["Ga", 0.5, 0.0, 0.3727], ["Ga", 0.6667, 0.3333, 0.3727], ["Ga", 0.8333, 0.6667, 0.3727], ["Ga", 0.8333, 0.1667, 0.3727], ["N", 0.1667, 0.6667, 0.3592], ["N", 0.3333, 1.0, 0.3592], ["N", 0.1667, 0.1667, 0.3592], ["N", 0.3333, 0.5, 0.3592], ["N", 0.5, 0.8333, 0.3592], ["N", 0.5, 0.3333, 0.3592], ["N", 0.6667, 0.6667, 0.3592], ["N", 0.8333, 1.0, 0.3592], ["N", 0.6667, 0.1667, 0.3592], ["N", 0.8333, 0.5, 0.3592], ["N", 0.0, 0.8333, 0.3592], ["N", 1.0, 0.3333, 0.3592], ["H", 0.3333, 1.0, 0.3377], ["H", 0.1667, 0.1667, 0.3377], ["H", 0.3333, 0.5, 0.3377], ["H", 0.5, 0.8333, 0.3377], ["H", 0.6667, 0.6667, 0.3377], ["H", 0.6667, 0.1667, 0.3377], ["H", 0.8333, 0.5, 0.3377], ["H", 0.0, 0.8333, 0.3377], ["H", 1.0, 0.3333, 0.3377], ["Ga", 0.9988, 0.4924, 0.0004], ["Ga", 0.1722, 0.8337, 0.996], ["Ga", 0.0015, 0.9958, 0.0], ["Ga", 0.1674, 0.3259, 0.0017], ["Ga", 0.3288, 0.6596, 0.9985], ["Ga", 0.337, 0.1631, 0.0003], ["Ga", 0.5056, 0.5188, 0.9993], ["Ga", 0.6676, 0.8522, 0.0025], ["Ga", 0.5175, 0.9975, 0.0004], ["Ga", 0.67, 0.3326, 0.001], ["Ga", 0.8384, 0.6693, 0.9993], ["Ga", 0.8186, 0.1471, 0.0007], ["N", 0.1637, 0.6628, 0.0123], ["N", 0.3433, 0.9977, 0.0119], ["N", 0.169, 0.161, 0.0136], ["N", 0.3317, 0.4977, 0.0139], ["N", 0.4894, 0.8216, 0.015], ["N", 0.5033, 0.342, 0.0114], ["N", 0.6751, 0.6805, 0.0128], ["N", 0.8436, 0.0003, 0.0163], ["N", 0.6675, 0.1698, 0.0158], ["N", 0.8363, 0.5014, 0.013], ["N", 0.0073, 0.8322, 0.0127], ["N", 0.9936, 0.3218, 0.0125], ["Ga", 0.1668, 0.6672, 0.0539], ["Ga", 0.3344, 0.9988, 0.0538], ["Ga", 0.1665, 0.1653, 0.0549], ["Ga", 0.3337, 0.5006, 0.0548], ["Ga", 0.4978, 0.8315, 0.0556], ["Ga", 0.5003, 0.3347, 0.0539], ["Ga", 0.6683, 0.6687, 0.0545], ["Ga", 0.8353, 0.0003, 0.0562], ["Ga", 0.6666, 0.167, 0.0559], ["Ga", 0.834, 0.5005, 0.0546], ["Ga", 0.0016, 0.8333, 0.054], ["Ga", 0.9986, 0.3314, 0.0545], ["N", 0.0, 0.5, 0.0683], ["N", 0.1667, 0.8333, 0.0683], ["N", 0.0, 0.0, 0.0683], ["N", 0.1667, 0.3333, 0.0683], ["N", 0.3333, 0.6667, 0.0683], ["N", 0.3333, 0.1667, 0.0683], ["N", 0.5, 0.5, 0.0683], ["N", 0.6667, 0.8333, 0.0683], ["N", 0.5, 0.0, 0.0683], ["N", 0.6667, 0.3333, 0.0683], ["N", 0.8333, 0.6667, 0.0683], ["N", 0.8333, 0.1667, 0.0683], ["Ga", 0.0, 0.5, 0.1096], ["Ga", 0.1667, 0.8333, 0.1096], ["Ga", 0.0, 0.0, 0.1096], ["Ga", 0.1667, 0.3333, 0.1096], ["Ga", 0.3333, 0.6667, 0.1096], ["Ga", 0.3333, 0.1667, 0.1096], ["Ga", 0.5, 0.5, 0.1096], ["Ga", 0.6667, 0.8333, 0.1096], ["Ga", 0.5, 0.0, 0.1096], ["Ga", 0.6667, 0.3333, 0.1096], ["Ga", 0.8333, 0.6667, 0.1096], ["Ga", 0.8333, 0.1667, 0.1096], ["N", 0.1667, 0.6667, 0.1231], ["N", 0.3333, 1.0, 0.1231], ["N", 0.1667, 0.1667, 0.1231], ["N", 0.3333, 0.5, 0.1231], ["N", 0.5, 0.8333, 0.1231], ["N", 0.5, 0.3333, 0.1231], ["N", 0.6667, 0.6667, 0.1231], ["N", 0.8333, 1.0, 0.1231], ["N", 0.6667, 0.1667, 0.1231], ["N", 0.8333, 0.5, 0.1231], ["N", 0.0, 0.8333, 0.1231], ["N", 1.0, 0.3333, 0.1231], ["Ga", 0.1667, 0.6667, 0.1643], ["Ga", 0.3333, 1.0, 0.1643], ["Ga", 0.1667, 0.1667, 0.1643], ["Ga", 0.3333, 0.5, 0.1643], ["Ga", 0.5, 0.8333, 0.1643], ["Ga", 0.5, 0.3333, 0.1643], ["Ga", 0.6667, 0.6667, 0.1643], ["Ga", 0.8333, 1.0, 0.1643], ["Ga", 0.6667, 0.1667, 0.1643], ["Ga", 0.8333, 0.5, 0.1643], ["Ga", 0.0, 0.8333, 0.1643], ["Ga", 1.0, 0.3333, 0.1643], ["N", 0.0, 0.5, 0.1778], ["N", 0.1667, 0.8333, 0.1778], ["N", 0.0, 0.0, 0.1778], ["N", 0.1667, 0.3333, 0.1778], ["N", 0.3333, 0.6667, 0.1778], ["N", 0.3333, 0.1667, 0.1778], ["N", 0.5, 0.5, 0.1778], ["N", 0.6667, 0.8333, 0.1778], ["N", 0.5, 0.0, 0.1778], ["N", 0.6667, 0.3333, 0.1778], ["N", 0.8333, 0.6667, 0.1778], ["N", 0.8333, 0.1667, 0.1778], ["Ga", 0.0, 0.5, 0.2191], ["Ga", 0.1667, 0.8333, 0.2191], ["Ga", 0.0, 0.0, 0.2191], ["Ga", 0.1667, 0.3333, 0.2191], ["Ga", 0.3333, 0.6667, 0.2191], ["Ga", 0.3333, 0.1667, 0.2191], ["Ga", 0.5, 0.5, 0.2191], ["Ga", 0.6667, 0.8333, 0.2191], ["Ga", 0.5, 0.0, 0.2191], ["Ga", 0.6667, 0.3333, 0.2191], ["Ga", 0.8333, 0.6667, 0.2191], ["Ga", 0.8333, 0.1667, 0.2191], ["N", 0.1667, 0.6667, 0.2326], ["N", 0.3333, 1.0, 0.2326], ["N", 0.1667, 0.1667, 0.2326], ["N", 0.3333, 0.5, 0.2326], ["N", 0.5, 0.8333, 0.2326], ["N", 0.5, 0.3333, 0.2326], ["N", 0.6667, 0.6667, 0.2326], ["N", 0.8333, 1.0, 0.2326], ["N", 0.6667, 0.1667, 0.2326], ["N", 0.8333, 0.5, 0.2326], ["N", 0.0, 0.8333, 0.2326], ["N", 1.0, 0.3333, 0.2326], ["H", 0.3333, 1.0, 0.2541], ["H", 0.1667, 0.1667, 0.2541], ["H", 0.3333, 0.5, 0.2541], ["H", 0.5, 0.8333, 0.2541], ["H", 0.6667, 0.6667, 0.2541], ["H", 0.6667, 0.1667, 0.2541], ["H", 0.8333, 0.5, 0.2541], ["H", 0.0, 0.8333, 0.2541], ["H", 1.0, 0.3333, 0.2541], ["O", 0.3742, 0.9187, 0.7841], ["Pr", 0.1604, 0.0247, 0.9296], ["Ti", 0.226, 0.0734, 0.8536], ["O", 0.297, 0.692, 0.6833], ["Pr", 0.6619, 0.112, 0.9304], ["N", 0.198, 0.0102, 0.8151], ["O", 0.3303, 0.1603, 0.9615], ["Pr", 0.9787, 0.7349, 0.868], ["O", 0.8281, 0.1654, 0.6321], ["O", 0.9917, 0.8806, 0.6785], ["O", 0.0953, 0.1822, 0.7042], ["O", 0.685, 0.108, 0.8009], ["Pr", 0.0386, 0.1867, 0.6579], ["Ti", 0.1345, 0.9432, 0.6528], ["Ti", 0.1832, 0.3909, 0.7685], ["N", 0.9363, 0.511, 0.8832], ["O", 0.4384, 0.7162, 0.8643], ["Pr", 0.3333, 0.9681, 0.7358], ["O", 0.4175, 0.8047, 0.7347], ["N", 0.8588, 0.5659, 0.6795], ["O", 0.2133, 0.1118, 0.7493], ["O", 0.1154, 0.3981, 0.8536], ["Pr", 0.1568, 0.5764, 0.7247], ["Ti", 0.2901, 0.7857, 0.9371], ["O", 0.6233, 0.403, 0.8201], ["O", 0.919, 0.4661, 0.7248], ["O", 0.1786, 0.3338, 0.9623], ["Pr", 0.8661, 0.6645, 0.7229], ["N", 0.7759, 0.4173, 0.6312], ["O", 0.103, 0.4237, 0.6788], ["O", 0.705, 0.7072, 0.6821], ["Pr", 0.8479, 0.5002, 0.9318], ["N", 0.913, 0.6887, 0.8201], ["N", 0.3115, 0.4241, 0.7381], ["N", 0.2276, 0.3076, 0.7976], ["Ti", 0.682, 0.0024, 0.6495], ["O", 0.6218, 0.5772, 0.9039], ["N", 0.0925, 0.1368, 0.8689], ["O", 0.4105, 0.5169, 0.6735], ["Ti", 0.1501, 0.1105, 0.7883], ["Pr", 0.8931, 0.0457, 0.7341], ["O", 0.7092, 0.0766, 0.7409], ["N", 0.4567, 0.9139, 0.9182], ["O", 0.1852, 0.4437, 0.9062], ["N", 0.7953, 0.9974, 0.6776], ["O", 0.5484, 0.6681, 0.7979], ["Pr", 0.449, 0.6295, 0.9053], ["Pr", 0.49, 0.1403, 0.8076], ["O", 0.2003, 0.3727, 0.63], ["Pr", 0.8488, 0.3475, 0.6749], ["O", 0.7732, 0.5397, 0.7699], ["Pr", 0.3426, 0.5639, 0.826], ["Pr", 0.1438, 0.7451, 0.7972], ["Ti", 0.3088, 0.8017, 0.6534], ["O", 0.5248, 0.2371, 0.7637], ["O", 0.9735, 0.9767, 0.9609], ["Ti", 0.1066, 0.5392, 0.8757], ["Ti", 0.2616, 0.2478, 0.7206], ["O", 0.6383, 0.3107, 0.9082], ["Pr", 0.7788, 0.2956, 0.7579], ["Pr", 0.5271, 0.4525, 0.7672], ["N", 0.9296, 0.4672, 0.6296], ["Pr", 0.3782, 0.8893, 0.872], ["N", 0.3196, 0.1262, 0.6377], ["Pr", 0.7698, 0.8161, 0.9402], ["Pr", 0.5894, 0.4537, 0.6738], ["O", 0.795, 0.0278, 0.9073], ["Pr", 0.5266, 0.6942, 0.7108], ["Ti", 0.805, 0.508, 0.8067], ["O", 0.9092, 0.86, 0.8999], ["O", 0.2733, 0.9454, 0.6816], ["Ti", 0.8101, 0.8417, 0.6577], ["N", 0.1883, 0.935, 0.8782], ["N", 0.6788, 0.8561, 0.6317], ["O", 0.0007, 0.4626, 0.9598], ["O", 0.174, 0.6802, 0.8458], ["N", 0.3182, 0.6745, 0.6304], ["N", 0.6735, 0.9972, 0.9734], ["Pr", 0.5718, 0.8898, 0.7732], ["O", 0.3774, 0.2232, 0.6965], ["O", 0.2126, 0.5655, 0.7803], ["Ti", 0.4229, 0.1124, 0.6669], ["O", 0.1242, 0.7643, 0.7449], ["O", 0.6037, 0.2391, 0.6767], ["O", 0.0012, 0.2877, 0.757], ["O", 0.4864, 0.9741, 0.6504], ["Ti", 0.2665, 0.5226, 0.6569], ["Ti", 0.2115, 0.3194, 0.8802], ["N", 0.1869, 0.8482, 0.956], ["N", 0.132, 0.792, 0.6346], ["O", 0.6799, 0.3185, 0.9622], ["O", 0.5267, 0.5662, 0.9609], ["O", 0.3769, 0.432, 0.8608], ["N", 0.813, 0.9645, 0.8446], ["O", 0.0114, 0.9942, 0.6308], ["O", 0.4253, 0.1506, 0.8551], ["O", 0.7163, 0.812, 0.7452], ["O", 0.2062, 0.6904, 0.9033], ["Pr", 0.7994, 0.8165, 0.8069], ["O", 0.6127, 0.5173, 0.7213], ["Ti", 0.1603, 0.4662, 0.9455], ["Ti", 0.8946, 0.0006, 0.8791], ["Pr", 0.924, 0.1949, 0.82], ["N", 0.9601, 0.0375, 0.787], ["O", 0.894, 0.4097, 0.8031], ["O", 0.8311, 0.6612, 0.9598], ["Ti", 0.9191, 0.6248, 0.6444], ["Pr", 0.4962, 0.3623, 0.9421], ["Pr", 0.5669, 0.3872, 0.8705], ["N", 0.3059, 0.6396, 0.9573], ["O", 0.8166, 0.7024, 0.6287], ["O", 0.3202, 0.2799, 0.9058]]}, "structure_after_r2scan": {"lattice_angstrom": [[9.567, 5.524, 0.0], [-9.567, 5.524, 0.0], [0.0, 0.0, 47.409]], "sites_fractional": [["Ga", 0.9935, 0.4992, 0.5914], ["Ga", 0.1583, 0.8233, 0.5928], ["Ga", 0.0038, 0.003, 0.5908], ["Ga", 0.1722, 0.3413, 0.5915], ["Ga", 0.3317, 0.6645, 0.592], ["Ga", 0.3335, 0.1644, 0.5963], ["Ga", 0.5009, 0.4968, 0.6007], ["Ga", 0.6658, 0.8326, 0.5924], ["Ga", 0.4986, 0.0023, 0.5862], ["Ga", 0.6785, 0.3511, 0.5938], ["Ga", 0.8254, 0.6735, 0.5892], ["Ga", 0.8341, 0.1686, 0.5927], ["N", 0.1635, 0.663, 0.5781], ["N", 0.3265, 0.9945, 0.5796], ["N", 0.1722, 0.1718, 0.5796], ["N", 0.3381, 0.5031, 0.5787], ["N", 0.4994, 0.8347, 0.5784], ["N", 0.5008, 0.3266, 0.5808], ["N", 0.6589, 0.6671, 0.5778], ["N", 0.8353, 0.003, 0.5788], ["N", 0.6687, 0.1725, 0.5799], ["N", 0.836, 0.5114, 0.576], ["N", 0.0007, 0.8359, 0.5778], ["N", 0.999, 0.3333, 0.5788], ["Ga", 0.1662, 0.6659, 0.5372], ["Ga", 0.3308, 0.0001, 0.5373], ["Ga", 0.1692, 0.1686, 0.5378], ["Ga", 0.3356, 0.5004, 0.5381], ["Ga", 0.4999, 0.8316, 0.5367], ["Ga", 0.5001, 0.3333, 0.5393], ["Ga", 0.6638, 0.6651, 0.5375], ["Ga", 0.8334, 0.0, 0.5374], ["Ga", 0.6683, 0.1696, 0.5371], ["Ga", 0.8333, 0.5015, 0.5361], ["Ga", 0.9999, 0.8332, 0.5368], ["Ga", 0.0006, 0.3336, 0.5373], ["N", 0.0, 0.5, 0.5235], ["N", 0.1667, 0.8333, 0.5235], ["N", 0.0, 0.0, 0.5235], ["N", 0.1667, 0.3333, 0.5235], ["N", 0.3333, 0.6667, 0.5235], ["N", 0.3333, 0.1667, 0.5235], ["N", 0.5, 0.5, 0.5235], ["N", 0.6667, 0.8333, 0.5235], ["N", 0.5, 0.0, 0.5235], ["N", 0.6667, 0.3333, 0.5235], ["N", 0.8333, 0.6667, 0.5235], ["N", 0.8333, 0.1667, 0.5235], ["Ga", 0.0, 0.5, 0.4823], ["Ga", 0.1667, 0.8333, 0.4823], ["Ga", 0.0, 0.0, 0.4823], ["Ga", 0.1667, 0.3333, 0.4823], ["Ga", 0.3333, 0.6667, 0.4823], ["Ga", 0.3333, 0.1667, 0.4823], ["Ga", 0.5, 0.5, 0.4823], ["Ga", 0.6667, 0.8333, 0.4823], ["Ga", 0.5, 0.0, 0.4823], ["Ga", 0.6667, 0.3333, 0.4823], ["Ga", 0.8333, 0.6667, 0.4823], ["Ga", 0.8333, 0.1667, 0.4823], ["N", 0.1667, 0.6667, 0.4688], ["N", 0.3333, 1.0, 0.4688], ["N", 0.1667, 0.1667, 0.4688], ["N", 0.3333, 0.5, 0.4688], ["N", 0.5, 0.8333, 0.4688], ["N", 0.5, 0.3333, 0.4688], ["N", 0.6667, 0.6667, 0.4688], ["N", 0.8333, 1.0, 0.4688], ["N", 0.6667, 0.1667, 0.4688], ["N", 0.8333, 0.5, 0.4688], ["N", 0.0, 0.8333, 0.4688], ["N", 1.0, 0.3333, 0.4688], ["Ga", 0.1667, 0.6667, 0.4275], ["Ga", 0.3333, 1.0, 0.4275], ["Ga", 0.1667, 0.1667, 0.4275], ["Ga", 0.3333, 0.5, 0.4275], ["Ga", 0.5, 0.8333, 0.4275], ["Ga", 0.5, 0.3333, 0.4275], ["Ga", 0.6667, 0.6667, 0.4275], ["Ga", 0.8333, 1.0, 0.4275], ["Ga", 0.6667, 0.1667, 0.4275], ["Ga", 0.8333, 0.5, 0.4275], ["Ga", 0.0, 0.8333, 0.4275], ["Ga", 1.0, 0.3333, 0.4275], ["N", 0.0, 0.5, 0.414], ["N", 0.1667, 0.8333, 0.414], ["N", 0.0, 0.0, 0.414], ["N", 0.1667, 0.3333, 0.414], ["N", 0.3333, 0.6667, 0.414], ["N", 0.3333, 0.1667, 0.414], ["N", 0.5, 0.5, 0.414], ["N", 0.6667, 0.8333, 0.414], ["N", 0.5, 0.0, 0.414], ["N", 0.6667, 0.3333, 0.414], ["N", 0.8333, 0.6667, 0.414], ["N", 0.8333, 0.1667, 0.414], ["Ga", 0.0, 0.5, 0.3727], ["Ga", 0.1667, 0.8333, 0.3727], ["Ga", 0.0, 0.0, 0.3727], ["Ga", 0.1667, 0.3333, 0.3727], ["Ga", 0.3333, 0.6667, 0.3727], ["Ga", 0.3333, 0.1667, 0.3727], ["Ga", 0.5, 0.5, 0.3727], ["Ga", 0.6667, 0.8333, 0.3727], ["Ga", 0.5, 0.0, 0.3727], ["Ga", 0.6667, 0.3333, 0.3727], ["Ga", 0.8333, 0.6667, 0.3727], ["Ga", 0.8333, 0.1667, 0.3727], ["N", 0.1667, 0.6667, 0.3592], ["N", 0.3333, 1.0, 0.3592], ["N", 0.1667, 0.1667, 0.3592], ["N", 0.3333, 0.5, 0.3592], ["N", 0.5, 0.8333, 0.3592], ["N", 0.5, 0.3333, 0.3592], ["N", 0.6667, 0.6667, 0.3592], ["N", 0.8333, 1.0, 0.3592], ["N", 0.6667, 0.1667, 0.3592], ["N", 0.8333, 0.5, 0.3592], ["N", 0.0, 0.8333, 0.3592], ["N", 1.0, 0.3333, 0.3592], ["H", 0.3333, 1.0, 0.3377], ["H", 0.1667, 0.1667, 0.3377], ["H", 0.3333, 0.5, 0.3377], ["H", 0.5, 0.8333, 0.3377], ["H", 0.6667, 0.6667, 0.3377], ["H", 0.6667, 0.1667, 0.3377], ["H", 0.8333, 0.5, 0.3377], ["H", 0.0, 0.8333, 0.3377], ["H", 1.0, 0.3333, 0.3377], ["Ga", 0.9955, 0.4903, 0.9997], ["Ga", 0.1708, 0.8331, 0.9957], ["Ga", 0.9992, 0.9936, 0.9994], ["Ga", 0.1652, 0.3242, 0.0017], ["Ga", 0.3247, 0.6564, 0.9981], ["Ga", 0.3333, 0.1612, 0.9998], ["Ga", 0.5046, 0.5185, 0.9988], ["Ga", 0.6659, 0.8522, 0.002], ["Ga", 0.5153, 0.9968, 0.0], ["Ga", 0.6674, 0.3292, 0.0007], ["Ga", 0.8372, 0.6662, 0.9989], ["Ga", 0.817, 0.1466, 0.0002], ["N", 0.1615, 0.6614, 0.012], ["N", 0.3417, 0.9973, 0.0119], ["N", 0.1662, 0.1588, 0.0136], ["N", 0.3305, 0.4963, 0.0136], ["N", 0.4871, 0.8201, 0.0146], ["N", 0.5007, 0.3407, 0.011], ["N", 0.674, 0.68, 0.0123], ["N", 0.8419, 0.9994, 0.0159], ["N", 0.6659, 0.1675, 0.016], ["N", 0.8334, 0.4985, 0.013], ["N", 0.0052, 0.8303, 0.0125], ["N", 0.9924, 0.3215, 0.0125], ["Ga", 0.1663, 0.6669, 0.0536], ["Ga", 0.3344, 0.9989, 0.0536], ["Ga", 0.166, 0.165, 0.0547], ["Ga", 0.3333, 0.5004, 0.0546], ["Ga", 0.4973, 0.8313, 0.0553], ["Ga", 0.5, 0.3347, 0.0536], ["Ga", 0.6682, 0.6688, 0.0541], ["Ga", 0.8354, 0.0006, 0.0559], ["Ga", 0.6666, 0.1669, 0.0559], ["Ga", 0.8338, 0.5003, 0.0545], ["Ga", 0.0014, 0.833, 0.0538], ["Ga", 0.998, 0.3314, 0.0542], ["N", 0.0, 0.5, 0.0683], ["N", 0.1667, 0.8333, 0.0683], ["N", 0.0, 0.0, 0.0683], ["N", 0.1667, 0.3333, 0.0683], ["N", 0.3333, 0.6667, 0.0683], ["N", 0.3333, 0.1667, 0.0683], ["N", 0.5, 0.5, 0.0683], ["N", 0.6667, 0.8333, 0.0683], ["N", 0.5, 0.0, 0.0683], ["N", 0.6667, 0.3333, 0.0683], ["N", 0.8333, 0.6667, 0.0683], ["N", 0.8333, 0.1667, 0.0683], ["Ga", 0.0, 0.5, 0.1096], ["Ga", 0.1667, 0.8333, 0.1096], ["Ga", 0.0, 0.0, 0.1096], ["Ga", 0.1667, 0.3333, 0.1096], ["Ga", 0.3333, 0.6667, 0.1096], ["Ga", 0.3333, 0.1667, 0.1096], ["Ga", 0.5, 0.5, 0.1096], ["Ga", 0.6667, 0.8333, 0.1096], ["Ga", 0.5, 0.0, 0.1096], ["Ga", 0.6667, 0.3333, 0.1096], ["Ga", 0.8333, 0.6667, 0.1096], ["Ga", 0.8333, 0.1667, 0.1096], ["N", 0.1667, 0.6667, 0.1231], ["N", 0.3333, 1.0, 0.1231], ["N", 0.1667, 0.1667, 0.1231], ["N", 0.3333, 0.5, 0.1231], ["N", 0.5, 0.8333, 0.1231], ["N", 0.5, 0.3333, 0.1231], ["N", 0.6667, 0.6667, 0.1231], ["N", 0.8333, 1.0, 0.1231], ["N", 0.6667, 0.1667, 0.1231], ["N", 0.8333, 0.5, 0.1231], ["N", 0.0, 0.8333, 0.1231], ["N", 1.0, 0.3333, 0.1231], ["Ga", 0.1667, 0.6667, 0.1643], ["Ga", 0.3333, 1.0, 0.1643], ["Ga", 0.1667, 0.1667, 0.1643], ["Ga", 0.3333, 0.5, 0.1643], ["Ga", 0.5, 0.8333, 0.1643], ["Ga", 0.5, 0.3333, 0.1643], ["Ga", 0.6667, 0.6667, 0.1643], ["Ga", 0.8333, 1.0, 0.1643], ["Ga", 0.6667, 0.1667, 0.1643], ["Ga", 0.8333, 0.5, 0.1643], ["Ga", 0.0, 0.8333, 0.1643], ["Ga", 1.0, 0.3333, 0.1643], ["N", 0.0, 0.5, 0.1778], ["N", 0.1667, 0.8333, 0.1778], ["N", 0.0, 0.0, 0.1778], ["N", 0.1667, 0.3333, 0.1778], ["N", 0.3333, 0.6667, 0.1778], ["N", 0.3333, 0.1667, 0.1778], ["N", 0.5, 0.5, 0.1778], ["N", 0.6667, 0.8333, 0.1778], ["N", 0.5, 0.0, 0.1778], ["N", 0.6667, 0.3333, 0.1778], ["N", 0.8333, 0.6667, 0.1778], ["N", 0.8333, 0.1667, 0.1778], ["Ga", 0.0, 0.5, 0.2191], ["Ga", 0.1667, 0.8333, 0.2191], ["Ga", 0.0, 0.0, 0.2191], ["Ga", 0.1667, 0.3333, 0.2191], ["Ga", 0.3333, 0.6667, 0.2191], ["Ga", 0.3333, 0.1667, 0.2191], ["Ga", 0.5, 0.5, 0.2191], ["Ga", 0.6667, 0.8333, 0.2191], ["Ga", 0.5, 0.0, 0.2191], ["Ga", 0.6667, 0.3333, 0.2191], ["Ga", 0.8333, 0.6667, 0.2191], ["Ga", 0.8333, 0.1667, 0.2191], ["N", 0.1667, 0.6667, 0.2326], ["N", 0.3333, 1.0, 0.2326], ["N", 0.1667, 0.1667, 0.2326], ["N", 0.3333, 0.5, 0.2326], ["N", 0.5, 0.8333, 0.2326], ["N", 0.5, 0.3333, 0.2326], ["N", 0.6667, 0.6667, 0.2326], ["N", 0.8333, 1.0, 0.2326], ["N", 0.6667, 0.1667, 0.2326], ["N", 0.8333, 0.5, 0.2326], ["N", 0.0, 0.8333, 0.2326], ["N", 1.0, 0.3333, 0.2326], ["H", 0.3333, 1.0, 0.2541], ["H", 0.1667, 0.1667, 0.2541], ["H", 0.3333, 0.5, 0.2541], ["H", 0.5, 0.8333, 0.2541], ["H", 0.6667, 0.6667, 0.2541], ["H", 0.6667, 0.1667, 0.2541], ["H", 0.8333, 0.5, 0.2541], ["H", 0.0, 0.8333, 0.2541], ["H", 1.0, 0.3333, 0.2541], ["O", 0.3597, 0.8953, 0.7849], ["Pr", 0.1531, 0.0183, 0.9283], ["Ti", 0.2254, 0.0609, 0.8546], ["O", 0.2565, 0.6729, 0.6837], ["Pr", 0.6472, 0.0921, 0.929], ["N", 0.1955, 0.9988, 0.8159], ["O", 0.3198, 0.1564, 0.9612], ["Pr", 0.9718, 0.7185, 0.8676], ["O", 0.8203, 0.1623, 0.6333], ["O", 0.9763, 0.8729, 0.677], ["O", 0.0801, 0.1558, 0.7062], ["O", 0.6681, 0.0703, 0.8023], ["Pr", 0.0222, 0.1741, 0.6602], ["Ti", 0.1299, 0.9429, 0.6528], ["Ti", 0.1621, 0.371, 0.7692], ["N", 0.9232, 0.4917, 0.8832], ["O", 0.4097, 0.6759, 0.8653], ["Pr", 0.3134, 0.9359, 0.7362], ["O", 0.3906, 0.7692, 0.7354], ["N", 0.843, 0.5638, 0.6793], ["O", 0.2198, 0.1004, 0.7501], ["O", 0.0996, 0.373, 0.8547], ["Pr", 0.1328, 0.5522, 0.7245], ["Ti", 0.2765, 0.7721, 0.9364], ["O", 0.6079, 0.3806, 0.8214], ["O", 0.8908, 0.4403, 0.7239], ["O", 0.1648, 0.3251, 0.9625], ["Pr", 0.8351, 0.636, 0.7252], ["N", 0.7687, 0.4226, 0.6305], ["O", 0.0823, 0.4041, 0.6805], ["O", 0.6792, 0.694, 0.6827], ["Pr", 0.8313, 0.4837, 0.9306], ["N", 0.9008, 0.6663, 0.82], ["N", 0.293, 0.408, 0.7389], ["N", 0.1994, 0.2808, 0.7978], ["Ti", 0.6747, 0.997, 0.651], ["O", 0.6099, 0.5586, 0.9044], ["N", 0.0862, 0.114, 0.8739], ["O", 0.3851, 0.5029, 0.6754], ["Ti", 0.1398, 0.0887, 0.7879], ["Pr", 0.8709, 0.0219, 0.7344], ["O", 0.6831, 0.0479, 0.7414], ["N", 0.4502, 0.8826, 0.9174], ["O", 0.1822, 0.4368, 0.9063], ["N", 0.7878, 0.9902, 0.6788], ["O", 0.5273, 0.6387, 0.7966], ["Pr", 0.4387, 0.6219, 0.9094], ["Pr", 0.4806, 0.1135, 0.8084], ["O", 0.1738, 0.3624, 0.6308], ["Pr", 0.8362, 0.3467, 0.6737], ["O", 0.7538, 0.5132, 0.7713], ["Pr", 0.3221, 0.5306, 0.8264], ["Pr", 0.1299, 0.7222, 0.7975], ["Ti", 0.2961, 0.7937, 0.6547], ["O", 0.5177, 0.2142, 0.7651], ["O", 0.9699, 0.9709, 0.9604], ["Ti", 0.0944, 0.5202, 0.8759], ["Ti", 0.2503, 0.231, 0.7209], ["O", 0.6229, 0.2909, 0.9091], ["Pr", 0.7597, 0.2722, 0.7575], ["Pr", 0.5059, 0.4202, 0.7689], ["N", 0.9227, 0.4694, 0.6295], ["Pr", 0.3619, 0.8621, 0.8715], ["N", 0.3211, 0.1199, 0.6367], ["Pr", 0.766, 0.8043, 0.94], ["Pr", 0.5756, 0.4489, 0.6688], ["O", 0.7825, 0.0088, 0.9068], ["Pr", 0.5, 0.6493, 0.7146], ["Ti", 0.7886, 0.4814, 0.8077], ["O", 0.9004, 0.8387, 0.9002], ["O", 0.2611, 0.9423, 0.6829], ["Ti", 0.7949, 0.8288, 0.6596], ["N", 0.1825, 0.9202, 0.8788], ["N", 0.6766, 0.8576, 0.6319], ["O", 0.9889, 0.4558, 0.9591], ["O", 0.1599, 0.6599, 0.8458], ["N", 0.3086, 0.6692, 0.6314], ["N", 0.6715, 0.9966, 0.9731], ["Pr", 0.551, 0.8605, 0.7732], ["O", 0.366, 0.2246, 0.6945], ["O", 0.192, 0.543, 0.7827], ["Ti", 0.4151, 0.1082, 0.6675], ["O", 0.1004, 0.7394, 0.7457], ["O", 0.594, 0.2392, 0.6757], ["O", 0.9803, 0.2658, 0.7576], ["O", 0.4781, 0.9645, 0.6538], ["Ti", 0.2456, 0.5104, 0.6575], ["Ti", 0.201, 0.3012, 0.8797], ["N", 0.188, 0.8495, 0.9558], ["N", 0.1281, 0.7927, 0.6344], ["O", 0.67, 0.3065, 0.9623], ["O", 0.523, 0.5649, 0.9603], ["O", 0.345, 0.3664, 0.8539], ["N", 0.816, 0.9382, 0.8441], ["O", 0.0265, 0.0077, 0.6301], ["O", 0.4217, 0.1243, 0.8563], ["O", 0.7111, 0.7879, 0.7467], ["O", 0.1857, 0.6767, 0.9037], ["Pr", 0.7842, 0.7875, 0.8049], ["O", 0.5902, 0.4956, 0.7231], ["Ti", 0.1464, 0.4548, 0.9449], ["Ti", 0.8861, 0.9796, 0.8796], ["Pr", 0.9068, 0.1633, 0.8176], ["N", 0.9487, 0.0089, 0.7848], ["O", 0.8682, 0.3746, 0.8028], ["O", 0.8262, 0.6497, 0.9596], ["Ti", 0.9129, 0.6266, 0.6449], ["Pr", 0.4919, 0.3538, 0.9422], ["Pr", 0.5473, 0.3673, 0.8709], ["N", 0.2934, 0.6277, 0.957], ["O", 0.8183, 0.711, 0.6289], ["O", 0.324, 0.2824, 0.9058]]}, "definitions": "The barrier for holes is the channel's valence edge less the insulator's, and that for electrons is the insulator's conduction edge less the channel's. By our own rule, the glass's valence edge passes over one filled level for every 20 anions, which in oxides usually puts it 0.2 to 0.7 eV under the highest, and with nitrogen can put it further. Its conduction edge passes over up to as many empty levels that are spread over fewer than ten atoms.", "run_times": ["r²SCAN and HSE06 on the channel's crystal in our DFT code (4 atoms): 11 s on 16 vCPUs (Intel Xeon).", "melt, quench and vibrations of the glass with PET-MAD, 6 runs (99 atoms): 926 to 1,402 s each on 4 vCPUs (AMD EPYC, Intel Xeon).", "r²SCAN relaxation of the glass in our DFT code, 6 runs (99 atoms): 269 to 1,143 s each on 16 vCPUs (Intel Xeon).", "levels of the glass in our DFT code, once with HSE06 and twice with dielectric-dependent PBE0, 6 runs (99 atoms): 393 to 760 s each on 16 vCPUs (Intel Xeon).", "melt and quench of the insulator on the channel with PET-MAD, 10 runs (280 atoms): 1,104 to 1,609 s each on 16 vCPUs (AMD EPYC).", "r²SCAN relaxation of the stack in our DFT code, 10 runs (370 atoms): 671 to 1,800 s each on 16 vCPUs (Intel Xeon)."]}